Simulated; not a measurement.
{"formula": "C10H4Cl4O2", "space_group": "I4_1/a", "property": "relaxed structure and formation energy", "method": {"name": "r²SCAN+rVV10", "program": "dft", "known_error": "On molecular and organic crystals with hydrogen in our tests, none with a Hubbard U, it put 14 formation energies 0.1 eV per atom below their measured enthalpies, and made volumes 5% too small, on average. Its competing phases and elements may have used any of our builds. Put on one zero, their energies agreed within 0.13 meV per atom in nine of ten, but about one magnetic run in fifty ended in another state."}, "notes": ["The hull is built from a list of measured and predicted phases of these elements, in the same method. Most of those were relaxed by a learned potential and then loosely by DFT, which in a few left the potential's cell as it was.", "The formation energy leaves out zero-point energy, which matters with so much hydrogen.", "The cohesive energy is relative to free atoms, and not to free molecules.", "An organic compound can lie far above the hull and still keep, since its bonds change only over high barriers.", "The groups are judged by their atoms' distances, and leave out bonds to metals.", "A label such as C1 counts that element's sites, in the structure's order.", "The formation energy is relative to graphite, H₂ molecules, O₂ molecules and Cl₂ molecules.", "Our list of phases has no other structure of this formula, so none was compared.", "In a crystal of molecules, the gap in r²SCAN+rVV10 was typically 35 to 45% narrower than by G₀W₀ in our tests."], "structure": {"origin_choice": 2, "cell": {"a": 16.443, "c": 8.557}, "sites": [["C", "16f", 0.0178, 0.0652, 0.3957], ["C", "16f", 0.0494, 0.4224, 0.5149], ["C", "16f", 0.0623, 0.4977, 0.6144], ["C", "16f", 0.1258, 0.4009, 0.4374], ["C", "16f", 0.1312, 0.0598, 0.8669], ["H", "16f", 0.0656, 0.3145, 0.6211], ["H", "16f", 0.1142, 0.0026, 0.9157], ["O", "16f", 0.0249, 0.359, 0.6182], ["Cl", "16f", 0.0351, 0.1474, 0.2768], ["Cl", "16f", 0.138, 0.4865, 0.7504]], "relaxed_in": "r²SCAN+rVV10", "before_relaxation": {"source": "a measured one from the Crystallography Open Database", "space_group": "I4_1/a", "origin_choice": 2, "cell": {"a": 16.758, "c": 8.865}, "sites": [["C", "16f", 0.0158, 0.06, 0.3911], ["C", "16f", 0.0482, 0.4235, 0.5081], ["C", "16f", 0.0588, 0.494, 0.6138], ["C", "16f", 0.1251, 0.4043, 0.4345], ["C", "16f", 0.1375, 0.0634, 0.8678], ["H", "16f", 0.054, 0.328, 0.614], ["H", "16f", 0.124, 0.017, 0.907], ["O", "16f", 0.0213, 0.3577, 0.596], ["Cl", "16f", 0.031, 0.1368, 0.2652], ["Cl", "16f", 0.1319, 0.4787, 0.7475]]}}, "values": {"formation_energy_eV_per_atom": 0.06, "energy_above_hull_meV_per_atom": 520, "cohesive_energy_eV_per_atom": 4.81, "band_gap_eV": 3.81, "gap_is_direct": false, "least_direct_gap_eV": 3.84, "density_g_per_cm3": 1.71, "volume_Å3_per_atom": 14.46, "magnetic_order": "none", "covalent_groups_of_non_metals_per_formula_unit": {"C10H4Cl4O2": 1}, "dimensions_of_bonding": 0, "is_polar": false, "nearest_neighbours_Å": {"H–O": 0.99, "C–H": 1.07, "C–C": 1.2, "C–O": 1.42, "C–Cl": 1.71}, "neighbours": {"C1 and C3": "2 C (1 at 1.33 and 1 at 1.52 Å) (124 to 125° apart) and 1 Cl at 1.71 Å", "C2": "1 O at 1.42 Å and 3 C (1 at 1.46 and 2 at 1.52 Å)", "C4": "2 C at 1.20 and 1.46 Å (176° apart)", "C5": "1 H at 1.07 Å and 1 C at 1.20 Å", "H1": "1 O at 0.99 Å, facing 1 O at 1.64 Å (O–H···O 163°)", "H2": "1 C at 1.07 Å", "O": "1 H at 0.99 Å and 1 C at 1.42 Å", "Cl1 and Cl2": "1 C at 1.71 Å"}, "lowest_mixture_of_other_formulas": [{"formula": "C", "share_of_atoms": 0.45}, {"formula": "HCl", "space_group": "Cmc2_1", "share_of_atoms": 0.4, "formation_energy_eV_per_atom": -0.632, "structure_is_from": "the Materials Project"}, {"formula": "CO2", "space_group": "Pa-3", "share_of_atoms": 0.15, "formation_energy_eV_per_atom": -1.384, "structure_is_from": "the Materials Project"}], "energy_above_that_mixture_meV_per_atom": 520}, "measured": ["Measured at 150 K: a = 16.758 Å and c = 8.865 Å (Madhavi et al., Acta Crystallographica B, 2000; COD 2102176). The relaxed volume is 7.1% smaller. In the measured cell, the relaxed fractional coordinates put every atom but H within 0.22 Å of its measured place, and every H within 0.31 Å. A measured place of H is often rough, above all where it was found with X-rays, which hardly see H and put it too near the atom that it is bonded to. One C atom's nearest C in the measured crystal lies at 1.16 Å, and in the relaxed one those two lie 1.20 Å apart. Either the calculation or the measurement may be at fault, since published coordinates are often much less sure than the cell."], "notes_on_the_results": {"notes": ["DFT reaches this structure both by itself and after a learned potential has taken the relaxation's first steps. No distortion of lower symmetry was looked for, except any that an order of spins or orbitals brings, so the crystal may be unstable against one.", "Its volume ends 7% smaller than in the measured structure from which it began. The calculation leaves out thermal and zero-point expansion.", "The strongest bonds, judged by their lengths, form separate C₁₀H₄O₂Cl₄ groups, and the shortest contact between those is H–O at 1.64 Å. Between atoms other than H it is O–O at 2.60 Å.", "No moments survive from a start with parallel spins.", "The band gap is indirect, from the zone-boundary point k = (0.5, 0, 0.5) to Γ. The least direct gap lies at Γ. Here k is in the reciprocal axes of the conventional cell."]}, "run_times": {"relaxation_and_ground_state": ["The learned potential PET-MAD, first guess at the structure, which DFT may not use (80 atoms): 18 s on 4 vCPUs (Intel Xeon).", "r²SCAN+rVV10 single point, 2 runs (80 atoms, 3×3×3 k-mesh, spin-polarised): 46 to 48 s each on 16 vCPUs (Intel Xeon).", "r²SCAN+rVV10 relaxation, 4 runs (80 atoms): from 24 s (3×3×3 k-mesh, 3 steps) to 71 s (3×3×3 k-mesh, 11 steps) on 16 vCPUs (Intel Xeon), summing to 2.7 min.", "r²SCAN+rVV10 single point with band energies, 2 runs (80 atoms, 3×3×3 k-mesh): 36 s (bands at 35 k-points) and 76 s (bands at 28 k-points) on 16 vCPUs (Intel Xeon).", "Together these used 99 vCPU-minutes."]}}